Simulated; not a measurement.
{"formula": "VF3", "space_group": "I4_1/a", "property": "refractive index and optical absorption", "method": {"name": "r²SCAN+U by independent particles, moved to HSE06's gap, without excitons, local fields, phonons or spin–orbit coupling", "program": "dft", "known_error": "We have no test on magnets, and in our tests on 54 other crystals with direct gaps over 1.2 eV, it missed the refractive index measured below the gap by 3% on average."}, "notes": ["The onsets share the error of HSE06's gap. In our tests on 44 magnetic insulators of 3d metals, HSE06 missed the measured gap, mostly an edge of absorption, by 0.7 eV on average, and was usually too wide.", "The remaining notes are on the crystal's structure and ground state.", "In our tests on five chlorides and bromides, the gap in r²SCAN with a U was up to 1.5 eV too narrow. We have tested no fluoride, whose gap may be several eV too narrow.", "r²SCAN+U can choose the wrong magnetic order, or give one to a crystal that really has none.", "With a U, an order of the d orbitals can distort a crystal far more than it really does."], "caution": "Some of these results are doubtful; see the notes after them.", "values": {"refractive_index_at_long_wavelengths": 1.47, "electronic_permittivity": 2.16, "refractive_index_at_589_nm": 1.5, "refractive_index_at_589_nm_by_polarisation": {"across c": 1.51, "along c": 1.5}, "abbe_number": 15, "onset_of_direct_absorption_at_1_per_μm_eV": 3.31, "onset_above_band_gap_eV": 0.31, "onset_of_direct_absorption_at_10_per_μm_eV": 3.51, "direct_absorption_at_589_nm_per_μm": 0, "efficiency_of_an_ideal_solar_cell_0.5_μm_thick_by_direct_absorption_percent": 2.4}, "measured": ["Measured on VF3 (R-3c): refractive index 1.536 (at 589 nm, middle principal value).", "Measured on VF3 (R-3c): refractive index 1.536 (at 589 nm, in the basal plane).", "Measured on VF3 (R-3c): refractive index 1.544 (at 589 nm, along c)."], "structure": {"origin_choice": 2, "cell": {"a": 7.322, "c": 10.391}, "sites": [["V", "8c", 0, 0, 0], ["F", "8e", 0, 0.25, 0.3107], ["F", "16f", 0.1863, 0.0622, 0.1213]], "relaxed_in": "r²SCAN+U (U = 1 eV on V)", "starting_structure": "a calculated one from the Open Quantum Materials Database"}, "ground_state": {"method": "r²SCAN+U", "program": "dft", "energy_above_hull_meV_per_atom": 15, "magnetic_order": "ferromagnetic"}, "notes_on_the_results": {"notes": ["Every transition is moved up by 1.80 eV, which makes the least direct gap 3.00 eV, as in HSE06. That is also its band gap.", "The transition across r²SCAN+U's least direct gap, at Γ, is forbidden or nearly so: its Kane energy 2|p|²/m is under 0.01 eV. No transition at that point up to 3.0 eV higher has a mean Kane energy of 1 eV.", "Direct absorption that is under 1 per μm, but can still matter in a thick piece, begins at the least direct gap of 3.00 eV.", "The polarisations' onsets lie close together: their spread, from where one reaches 1 per μm to where all do, is 0.01 eV.", "Up to 10 eV, the mean ε₂, smoothed by 0.1 eV, has peaks of 1.4 at 3.8 eV, 0.53 at 5.6 eV, 0.81 at 7.4 eV and 1.2 at 8.7 eV.", "Sunlight (AM1.5G) offers 1.9 mA/cm² above the band gap of 3.00 eV, of which a film 500 nm thick on a mirror, with no reflection at its front, absorbs 1.0. With only the radiative loss of a perfect absorber with that gap, a film's efficiency would be 2.4%. That is as uncertain as the absorption near the edge.", "The shift exceeds the gap that it corrects, so the strength of the absorption near the edge is uncertain. Where that absorption is strong, the index is uncertain too, even at long wavelengths. In a magnet one shift for all transitions is crude, and those within an ion's own shell, which colour many such crystals, are missing.", "The remaining notes are on the crystal's structure and ground state.", "The crystal's structure is within 0.1 Å of space group Fd-3m.", "The crystal's relaxation began in space group Fd-3m with 16 atoms in the primitive cell, and didn't keep that symmetry.", "The crystal lies 15 meV per atom above another structure of this formula, one from the Materials Project in space group R-3c."]}, "run_times": {"this_property": ["HSE06 single point with band energies (16 atoms, 3×3×3 k-mesh, bands at 4 k-points, spin-polarised): 40 s on 16 vCPUs (AMD EPYC).", "r²SCAN+U single point with independent-particle optics (16 atoms, 144 k-points, 36-point k-mesh for the optics, 148 bands, k·p interpolation between the k-points, spin-polarised): 36 s on 16 vCPUs (AMD EPYC).", "r²SCAN+U single point with independent-particle optics (16 atoms, 144 k-points, 1 k-point for the optics, 42 empty bands, spin-polarised): 41 s on 16 vCPUs (AMD EPYC).", "Together these used 31 vCPU-minutes."]}}